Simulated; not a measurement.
{"formula": "Cs2RbUS4", "space_group": "P2/m", "property": "band gap", "method": {"name": "HSE06, without phonons or spin–orbit coupling", "program": "dft", "known_error": "We have no test on such magnets, and in our tests on four magnetic dioxides of actinides HSE06 missed the measured gap by 0.3 eV on average."}, "notes": ["Whether the gap is direct is judged in the zone of the magnetic cell, which is twice as large as the crystal's primitive cell and folds its bands.", "Spin–orbit coupling, which is left out, splits a partly filled f shell, and may change this gap markedly.", "The remaining notes are on the crystal's structure and ground state.", "A partly filled 5f shell has several states in r²SCAN, and a calculation can end in one that is up to 0.1 eV per atom above the lowest, with another gap and another ranking of the magnetic orders.", "The ground state's moments on uranium are the spins alone, without the orbital moments that spin–orbit coupling brings. The real moments on uranium, and their order, may be quite different, or they may vanish.", "r²SCAN puts the filled 5f levels of uranium too high and the empty ones too low, so the real gap may be much wider than r²SCAN's.", "r²SCAN+rVV10 can choose the wrong magnetic order, or give one to a crystal that really has none."], "values": {"band_gap_eV": 2.22, "gap_type": "direct", "least_direct_gap_eV": 2.22, "band_gap_with_spin_orbit_eV": null}, "structure": {"cell": {"a": 7.917, "b": 4.225, "c": 8.293, "beta": 108.12}, "sites": [["Cs", "1a", 0, 0, 0], ["Cs", "1e", 0.5, 0.5, 0], ["Rb", "1f", 0, 0.5, 0.5], ["U", "1g", 0.5, 0, 0.5], ["S", "2m", 0.3016, 0, 0.6855], ["S", "2n", 0.311, 0.5, 0.3171]], "relaxed_in": "r²SCAN+rVV10", "starting_structure": "a calculated one from the Alexandria database"}, "ground_state": {"method": "r²SCAN+rVV10", "program": "dft", "energy_above_hull_meV_per_atom": 33, "band_gap_eV": 1.14, "band_gap_with_spin_orbit_eV": 0.83, "magnetic_order": "antiferromagnetic"}, "notes_on_the_results": {"notes": ["HSE06 with spin–orbit coupling isn't set up here for magnets. The change that the coupling makes in r²SCAN+rVV10 would leave a gap of 1.90 eV, but what it does to this partly filled shell there needn't hold in HSE06."]}, "run_times": {"this_property": ["HSE06 single point with band energies (16 atoms, 16 k-points, bands at 4 k-points, spin-polarised): 7.5 min on 16 vCPUs (Intel Xeon).", "HSE06 single point with band energies (16 atoms, 16 k-points, bands at 4 k-points, spin-polarised): 5.4 min on 32 vCPUs (Intel Xeon).", "PBEsol+U single point, 2 runs (16 atoms, 6 k-points, spin-polarised): 17 to 24 s each on 4 vCPUs (Intel Xeon).", "PBEsol+U search for the lowest filling of the orbitals (16 atoms, 6 k-points, spin-polarised, light settings): 3.4 min on 4 vCPUs (Intel Xeon).", "Together these used 5.2 vCPU-hours."]}}